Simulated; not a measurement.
{"formula": "HfMoN2", "space_group": "Pnma", "property": "dilute substitutional solute", "of": {"solute": "V"}, "method": {"name": "r²SCAN supercell, relaxed in a fixed cell and corrected for its strain", "program": "dft", "known_error": "In pure non-magnetic metals, plain r²SCAN missed 22 measured heats of solution by 0.13 eV on average and up to 0.5, 32 changes of volume by 0.6 Å³ and up to 3.8, with transition metals' the worst, and 18 bindings with a vacancy by 0.07 eV and up to 0.2, and all three heats at saturation were 0.3 to 0.7 eV too high; no compound was checked."}, "notes": ["One atom of V took the place of one of Mo or Hf or N in a supercell of 96 atoms that repeats every 10.6 Å, and the atoms were relaxed in the fixed cell. Each of four unlike sites was calculated.", "An element's sites are numbered in the order in which the structure lists them.", "The values leave out spin–orbit coupling."], "values": {"replaces": "Mo", "heat_of_solution_from_its_element_eV": -1.65, "chemical_potential_of_the_replaced_atom_for_that_heat_from_its_element_eV": 0.0, "heat_of_solution_at_saturation_eV": -0.03, "change_of_volume_Å3_per_solute_atom": -2.3}, "structure": {"cell": {"a": 5.481, "b": 3.025, "c": 10.459}, "sites": [["Hf", "4c", 0.0896, 0.25, 0.1521], ["Mo", "4c", 0.4297, 0.25, 0.9059], ["N", "4c", 0.1575, 0.25, 0.7564], ["N", "4c", 0.2809, 0.25, 0.5026]], "relaxed_in": "r²SCAN", "starting_structure": "a calculated one from the Alexandria database"}, "ground_state": {"method": "r²SCAN", "program": "dft", "energy_above_hull_meV_per_atom": 15, "magnetic_order": "none"}, "notes_on_the_results": {"notes": ["Its heat of solution on Mo is −1.65 eV, counted from bcc V (space group Im-3m), so dissolving it gives off heat. That is for the growth of the host that favours the solute most, with a chemical potential, counted from the element at 0 K, of 0.00 eV for Mo, in equilibrium with elemental Mo. The heat would be −0.64 eV on Hf, 5.83 eV on N2 and 7.49 eV on N1, in the growth that favours each. At saturation the heat on Mo is −0.03 eV, with chemical potentials, counted from the elements at 0 K, of −1.62 eV for V and 0.00 eV for Mo, in equilibrium with elemental Mo, solid Mo₅N₆ (structure by analogy) and solid VN from the Materials Project. That heat depends on how stable solid Mo₅N₆ really is, for which only a predicted structure was used. With little or no cost even then, it may dissolve far beyond the dilute limit, or form a compound that isn't listed.", "With the V on Mo, relaxing moves the nearest atoms: 5 N by 0.03 Å inwards on average. The V ends 0.11 Å off the site, and as nearest neighbours has 5 N at 2.06 to 2.17 Å. By the cell's stress and the host's bulk modulus, each atom of V would shrink the crystal by 2.3 Å³, or 22% of a mean atom's volume. The V has next to no moment.", "On Hf the V would change the volume by −2.2 Å³, has a moment of 1.48 μB, and has 7 N at 2.13 to 2.74 Å. On N2 it would change the volume by +11.6 Å³, ends 0.90 Å off the site, has next to no moment, and has 2 N at 2.07 Å and 3 Hf at 2.23 to 2.46 Å. On N1 it would change the volume by +14.3 Å³, has next to no moment, and has 2 Mo at 2.21 to 2.26 Å, 2 N at 2.34 to 2.39 Å and 4 Hf at 2.48 to 2.54 Å.", "No site between the atoms was calculated. Each cell was relaxed again after the V had been pushed 0.3 Å off its place, so that no symmetry could hold it. That gained no more than 0.02 eV. A lower form may still have been missed. Zero-point motion and the entropy of vibrations are left out."]}, "run_times": {"this_property": ["Choice of a supercell: 2 s on 16 vCPUs (Intel Xeon).", "r²SCAN single point (16 atoms, 1,134 k-points): 3.2 min on 4 vCPUs (AMD EPYC 7R43).", "r²SCAN single point, 9 runs: from 20 s (16 atoms, 1,134 k-points) to 11 min (96 atoms, 189 k-points) on 16 vCPUs, summing to 32 min.", "r²SCAN single point (96 atoms, 189 k-points, spin-polarised): 19 min on 32 vCPUs (Intel Xeon).", "r²SCAN relaxation in a fixed cell, 19 runs (96 atoms, 16 k-points): from 69 s (6 steps) to 11 min (spin-polarised, 18 steps) on 16 vCPUs, summing to 70 min.", "Together these used 38 vCPU-hours.", "Its runs, timed or not, include those on the perfect crystal, but not any shared ones behind its elements' energies and its competing phases."]}}